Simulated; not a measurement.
{"formula": "CsAs4F13", "space_group": "I-4", "property": "Raman spectrum", "method": {"name": "harmonic modes at Γ, from force constants, Born charges and Raman tensors by perturbation theory in r²SCAN, with Placzek's formula for a powder's areas at 532 nm and 300 K, off resonance", "program": "The DFT code, with our own scripts for the modes, their symmetries and their areas", "known_error": "In our tests on 40 insulators, half of 110 measured Raman lines were met within 1.4%, and nine in ten within 7%; the line of largest area was the one that is measured strongest in 8 of 10 crystals (whose spectra we took from memory), and no efficiency was set against a measured one."}, "notes": ["Strongest means of largest area. Widths aren't calculated, and a narrow line may stand taller.", "Only a few kinds of bond are examined in naming a mode's motion, so it may also stretch others.", "Stability away from Γ wasn't calculated.", "The remaining notes are on the crystal's structure and ground state.", "The gap of a halide in r²SCAN is typically 25 to 35% too narrow, by our tests."], "values": {"lines_allowed_by_symmetry": 38, "strongest_line_cm-1": 656, "strongest_line_percent_of_area": 22, "strongest_line_efficiency_1e-9_per_cm_per_sr": 70, "total_efficiency_1e-9_per_cm_per_sr": 320, "lines": [{"frequency_cm-1": 42, "symmetry": "E", "area_percent_of_strongest": null, "kinetic_energy_and_motion": "Cs 48%, F 27%, As 25%"}, {"frequency_cm-1": 52, "symmetry": "B", "area_percent_of_strongest": 28, "kinetic_energy_and_motion": "F 68%, As 24%"}, {"frequency_cm-1": 54, "symmetry": "A", "area_percent_of_strongest": 4, "kinetic_energy_and_motion": "As 58%, F 42%; shifts AsF₃ groups"}, {"frequency_cm-1": 55, "symmetry": "E", "area_percent_of_strongest": 16, "kinetic_energy_and_motion": "F 49%, As 34%, Cs 18%; shifts AsF₃ groups"}, {"frequency_cm-1": 61, "symmetry": "B", "area_percent_of_strongest": 19, "kinetic_energy_and_motion": "F 93%; turns AsF₃ groups"}, {"frequency_cm-1": 71, "symmetry": "B", "area_percent_of_strongest": 6, "kinetic_energy_and_motion": "F 69%, As 29%; turns AsF₃ groups"}, {"frequency_cm-1": 74, "symmetry": "E", "area_percent_of_strongest": 42, "kinetic_energy_and_motion": "F 68%, As 26%"}, {"frequency_cm-1": 77, "symmetry": "A", "area_percent_of_strongest": 14, "kinetic_energy_and_motion": "F 80%, As 20%; shifts AsF₃ groups"}, {"frequency_cm-1": 85, "symmetry": "E", "area_percent_of_strongest": 10, "kinetic_energy_and_motion": "F 62%, As 30%; turns AsF₃ groups"}, {"frequency_cm-1": 87, "symmetry": "B", "area_percent_of_strongest": 12, "kinetic_energy_and_motion": "As 42%, F 37%, Cs 21%; shifts AsF₃ groups"}, {"frequency_cm-1": 92, "symmetry": "B", "area_percent_of_strongest": 5, "kinetic_energy_and_motion": "Cs 43%, As 40%, F 18%"}, {"frequency_cm-1": 98, "symmetry": "A", "area_percent_of_strongest": 4, "kinetic_energy_and_motion": "F 62%, As 38%; turns AsF₃ groups"}, {"frequency_cm-1": 110, "symmetry": "A", "area_percent_of_strongest": 7, "kinetic_energy_and_motion": "F 58%, As 42%; shifts AsF₃ groups"}, {"frequency_cm-1": 119, "symmetry": "E", "area_percent_of_strongest": 16, "kinetic_energy_and_motion": "F 75%, As 25%; turns AsF₃ groups"}, {"frequency_cm-1": 127, "symmetry": "B", "area_percent_of_strongest": 7, "kinetic_energy_and_motion": "F 90%; turns AsF₃ groups"}, {"frequency_cm-1": 129, "symmetry": "E", "area_percent_of_strongest": 8, "kinetic_energy_and_motion": "F 84%, As 16%; turns AsF₃ groups"}, {"frequency_cm-1": 131, "symmetry": "A", "area_percent_of_strongest": 2, "kinetic_energy_and_motion": "F 86%; turns AsF₃ groups"}, {"frequency_cm-1": 156, "symmetry": "A", "area_percent_of_strongest": 10, "kinetic_energy_and_motion": "F 78%, As 22%; turns AsF₃ groups"}, {"frequency_cm-1": 190, "symmetry": "B", "area_percent_of_strongest": 7, "kinetic_energy_and_motion": "F 83%, As 17%"}, {"frequency_cm-1": 193, "symmetry": "E", "area_percent_of_strongest": 8, "kinetic_energy_and_motion": "F 93%"}, {"frequency_cm-1": 271, "symmetry": "A", "area_percent_of_strongest": 3, "kinetic_energy_and_motion": "F 85%; bends AsF₃ groups"}, {"frequency_cm-1": 274, "symmetry": "B", "area_percent_of_strongest": 2, "kinetic_energy_and_motion": "F 89%; bends AsF₃ groups"}, {"frequency_cm-1": 275, "symmetry": "E", "area_percent_of_strongest": 6, "kinetic_energy_and_motion": "F 92%; bends AsF₃ groups"}, {"frequency_cm-1": 281, "symmetry": "B", "area_percent_of_strongest": 10, "kinetic_energy_and_motion": "F 94%; bends AsF₃ groups"}, {"frequency_cm-1": 290, "symmetry": "E", "area_percent_of_strongest": 14, "kinetic_energy_and_motion": "F 91%; bends AsF₃ groups"}, {"frequency_cm-1": 290, "symmetry": "A", "area_percent_of_strongest": 2, "kinetic_energy_and_motion": "F 94%; bends AsF₃ groups"}, {"frequency_cm-1": 332, "symmetry": "A", "area_percent_of_strongest": 4, "kinetic_energy_and_motion": "F 79%, As 21%; bends AsF₃ groups"}, {"frequency_cm-1": 336, "symmetry": "E", "area_percent_of_strongest": "<1", "kinetic_energy_and_motion": "F 82%, As 18%; bends AsF₃ groups"}, {"frequency_cm-1": 346, "symmetry": "B", "area_percent_of_strongest": 4, "kinetic_energy_and_motion": "F 83%, As 17%; bends AsF₃ groups"}, {"frequency_cm-1": 546, "symmetry": "E", "area_percent_of_strongest": 22, "kinetic_energy_and_motion": "F 83%, As 17%; stretches As–F antisymmetrically"}, {"frequency_cm-1": 552, "symmetry": "B", "area_percent_of_strongest": 18, "kinetic_energy_and_motion": "F 83%, As 17%; stretches As–F antisymmetrically"}, {"frequency_cm-1": 569, "symmetry": "A", "area_percent_of_strongest": 9, "kinetic_energy_and_motion": "F 77%, As 23%; stretches As–F antisymmetrically"}, {"frequency_cm-1": 599, "symmetry": "B", "area_percent_of_strongest": 4, "kinetic_energy_and_motion": "F 78%, As 22%; stretches As–F antisymmetrically"}, {"frequency_cm-1": 611, "symmetry": "A", "area_percent_of_strongest": 19, "kinetic_energy_and_motion": "F 77%, As 23%; stretches As–F antisymmetrically"}, {"frequency_cm-1": 612, "symmetry": "E", "area_percent_of_strongest": 12, "kinetic_energy_and_motion": "F 78%, As 22%; stretches As–F antisymmetrically"}, {"frequency_cm-1": 656, "symmetry": "A", "area_percent_of_strongest": 100, "kinetic_energy_and_motion": "F 80%, As 20%; stretches As–F"}, {"frequency_cm-1": 666, "symmetry": "E", "area_percent_of_strongest": "<1", "kinetic_energy_and_motion": "F 80%, As 20%; stretches As–F symmetrically"}, {"frequency_cm-1": 681, "symmetry": "B", "area_percent_of_strongest": 1, "kinetic_energy_and_motion": "F 79%, As 21%; stretches As–F symmetrically"}], "optical_modes_by_where_symmetry_allows_them": {"Raman": "12A", "Raman and infrared": "13B + 13E"}, "mean_electronic_permittivity": 2.27}, "structure": {"cell": {"a": 9.503, "c": 6.759}, "sites": [["Cs", "2a", 0, 0, 0], ["As", "8g", 0.0137, 0.3055, 0.4844], ["F", "2c", 0, 0.5, 0.25], ["F", "8g", 0.0764, 0.1658, 0.6367], ["F", "8g", 0.0835, 0.6463, 0.9237], ["F", "8g", 0.1141, 0.2409, 0.2885]], "relaxed_in": "r²SCAN", "starting_structure": "a measured one from the Crystallography Open Database"}, "ground_state": {"method": "r²SCAN", "program": "dft", "energy_above_hull_meV_per_atom": 0, "magnetic_order": "none"}, "notes_on_the_results": {"notes": ["Its lines under 50 cm⁻¹ aren't counted among the strongest, in the shares or in the efficiencies. They lie close to the laser's own line, and their areas go nearly as the inverse square of an unsure frequency. As calculated, and in percent of the strongest line above 50 cm⁻¹, the area is 85 at 42 cm⁻¹.", "In the vibration at 656 cm⁻¹, with the largest move of an atom taken as 0.1 Å, the first-order changes of length include +0.05 to +0.13 Å for As–F (1.74 to 1.78 Å long, and changing most at 1.74) and −0.05 to −0.04 Å for Cs–F (3.01 to 3.49 Å long, and changing most at 3.20).", "For the three strongest lines above 50 cm⁻¹, the sites with at least 15% of the kinetic energy are: F4 (56%) and As (20%) in the A line at 656 cm⁻¹; F3 (30%), As (26%) and F4 (23%) in the E line at 74 cm⁻¹; F4 (31%), As (24%) and F3 (19%) in the B line at 52 cm⁻¹. An element's sites are numbered in the structure's order.", "Polar modes are given at their transverse frequencies, with only the Raman area that is scattered within about 15 cm⁻¹ of those. Their longitudinal and oblique waves scatter at other frequencies, up to 688 cm⁻¹, and are left out of the lines, the total and the shares."]}, "run_times": {"this_property": ["r²SCAN DFPT Γ-point phonons, permittivity and Born charges with their ground state (18 atoms, 32 k-points, further k-points of its own for the field's response): 37 s on 16 vCPUs (AMD EPYC).", "r²SCAN DFPT Raman tensors and χ⁽²⁾ with their ground state (18 atoms, 3×3×3 k-mesh, further k-points of its own for the field's response): 19 s on 16 vCPUs (AMD EPYC).", "Together these used 15 vCPU-minutes."]}}